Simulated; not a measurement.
{"formula": "C14H13CuN5O2", "space_group": "P-1", "property": "effective masses", "method": {"name": "r²SCAN+rVV10 without spin–orbit coupling or phonons, as the bare bands' conductivity masses, averaged over each edge's carriers at 300 K", "program": "The DFT code and BoltzTraP2 26.3.1"}, "notes": ["A carrier's mass is the harmonic mean over directions.", "The distance to the next band is the least at one k-point, among the states within 0.1 eV of the edge.", "The moments are held in their order, which a real crystal may have lost at 300 K. Another order, even of nearly the same energy, can halve or double a heavy mass.", "Values are capped at 50 mₑ. A heavier mass is only rough, and the interpolation's noise can make it far too light.", "Coordinates of k are in the reciprocal axes of the conventional cell.", "The remaining notes are on the crystal's structure and ground state.", "r²SCAN makes azides too stable beside N₂. So an azide can seem stable though the real one would release energy by giving off N₂.", "r²SCAN binds monovalent Cu in oxides too weakly against divalent Cu and the metal, by about 0.1 eV for each Cu atom in our test against measurement. So it makes Cu₂O unstable against CuO and Cu, though the real one is stable.", "Without a U, the gap in r²SCAN+rVV10 of a compound with moments on an open d shell can be several times too narrow.", "r²SCAN+rVV10 can choose the wrong magnetic order, or give one to a crystal that really has none."], "caution": "Some of these results are doubtful; see the notes after them.", "structure": {"cell": {"a": 6.484, "b": 10.05, "c": 10.422, "alpha": 88.07, "beta": 82.42, "gamma": 75.69}, "sites": [["Cu", "2i", 0.2097, 0.0113, 0.1434], ["C", "2i", 0.1053, 0.5159, 0.8164], ["C", "2i", 0.2015, 0.271, 0.8183], ["C", "2i", 0.2098, 0.8527, 0.3929], ["C", "2i", 0.2251, 0.1482, 0.8952], ["C", "2i", 0.236, 0.7343, 0.4672], ["C", "2i", 0.2371, 0.2647, 0.6848], ["C", "2i", 0.2812, 0.0215, 0.8259], ["C", "2i", 0.2929, 0.6082, 0.4047], ["C", "2i", 0.2956, 0.7276, 0.2028], ["C", "2i", 0.295, 0.1384, 0.6196], ["C", "2i", 0.3059, 0.8919, 0.8894], ["C", "2i", 0.3153, 0.0189, 0.689], ["C", "2i", 0.3234, 0.6049, 0.2707], ["C", "2i", 0.3255, 0.7308, 0.0583], ["O", "2i", 0.1412, 0.3898, 0.8875], ["O", "2i", 0.1927, 0.1594, 0.0204], ["N", "2i", 0.1194, 0.1432, 0.285], ["N", "2i", 0.2243, 0.2218, 0.301], ["N", "2i", 0.2391, 0.8494, 0.2632], ["N", "2i", 0.2859, 0.8719, 0.0128], ["N", "2i", 0.3218, 0.299, 0.3229], ["H", "2i", -0.0036, 0.5165, 0.7449], ["H", "2i", 0.0306, 0.5965, 0.887], ["H", "2i", 0.164, 0.9543, 0.4354], ["H", "2i", 0.2079, 0.7428, 0.5716], ["H", "2i", 0.2205, 0.3582, 0.6284], ["H", "2i", 0.2146, 0.6785, 0.0223], ["H", "2i", 0.257, 0.5326, 0.7675], ["H", "2i", 0.3127, 0.5124, 0.4582], ["H", "2i", 0.3232, 0.1374, 0.515], ["H", "2i", 0.3484, 0.8023, 0.8256], ["H", "2i", 0.3589, 0.9199, 0.6413], ["H", "2i", 0.3648, 0.5081, 0.2195], ["H", "2i", 0.4901, 0.6751, 0.0223]], "relaxed_in": "r²SCAN+rVV10", "starting_structure": "a measured one from the Crystallography Open Database"}, "values": {"electron_mass_mₑ": "over 50", "electron_masses_by_direction_mₑ": {"along b": 29, "at 7° from the normal to the ab plane": "over 50", "at 14° from the normal to the bc plane": "over 50"}, "electron_density_of_states_mass_mₑ": 16, "effective_density_of_conduction_states_at_300_K_per_cm3": 1.6e+21, "conduction_bottom_at": "zone-boundary point k = (0, 0.5, 0.5)", "distance_to_the_next_conduction_band_of_its_spin_eV": 0.73, "hole_mass_mₑ": 6.4, "hole_masses_by_direction_mₑ": {"at 3° from a": 2.6, "at 3° from the normal to the ab plane": 15, "normal to the ac plane": "over 50"}, "hole_density_of_states_mass_mₑ": 5.8, "effective_density_of_valence_states_at_300_K_per_cm3": 3.5e+20, "valence_top_at": "zone-boundary point k = (0, 0, 0.5)", "distance_to_the_next_valence_band_of_its_spin_eV": 0.06}, "ground_state": {"method": "r²SCAN+rVV10", "program": "dft", "energy_above_hull_meV_per_atom": 284, "magnetic_order": "antiferromagnetic"}, "notes_on_the_results": {"notes": ["Electrons, whose edge lies at the zone-boundary point k = (0, 0.5, 0.5): 28.6 mₑ along b, 460 at 7° from the normal to the ab plane and 1700 at 14° from the normal to the bc plane, with a harmonic mean of 79. Their density-of-states mass, with all bands and valleys, is 16.0 mₑ. At the edge's own wavevector, the next band of its spin lies 0.78 eV higher. Among the states within 0.1 eV of the edge, that vertical distance falls to about 0.73 eV.", "Holes, whose edge lies at the zone-boundary point k = (0, 0, 0.5): 2.57 mₑ at 3° from a, 15.3 at 3° from the normal to the ab plane and 83 normal to the ac plane, with a harmonic mean of 6.43. Their density-of-states mass, with all bands and valleys, is 5.77 mₑ. At the edge's own wavevector, the next band of its spin lies 0.17 eV lower. Among the states within 0.1 eV of the edge, that vertical distance falls to about 0.06 eV.", "The gap of these bands, 1.40 eV, is well under HSE06's, 2.76, but HSE06 can overstate the gaps of such compounds, so either may be the nearer.", "The remaining notes are on the crystal's structure and ground state.", "Its volume ends 7% smaller than in the measured structure from which it began. The calculation leaves out thermal and zero-point expansion."], "on_the_method": {"known_error": "We have no test on magnets or on crystals of molecules or on bands as narrow as its electrons' and holes', whose masses depend strongly on the functional, and whose real carriers often hop as small polarons."}}, "run_times": {"this_property": ["r²SCAN+rVV10 single point with band energies, 4 runs (70 atoms, 60 k-points, spin-polarised): from 2.6 min (bands at 43 k-points) to 14 min (bands at 320 k-points) on 16 vCPUs, summing to 23 min.", "BoltzTraP2, band interpolation and Boltzmann transport (70 atoms, 8 bands, 277 irreducible k-points): 3 s on 4 vCPUs (Intel Xeon).", "Together these used 6.3 vCPU-hours."]}}